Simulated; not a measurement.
{"molecule": "VOBr2", "what": "The cross section and rate for the ionisation of dibromooxovanadium by electrons, with its polarisability, in the gas", "formula": "Br2OV", "about": "Each species is calculated as one molecule in vacuum, in its lowest form found. Molecules are chosen to fill series, and some have never been made.", "series": ["The ions of MOBr2, in the gas", "The ions of V(O)X2, in the gas", "The ions of VOBrₙ, in the gas"], "method": {"structure": "The lowest form found of the neutral, a doublet, from starts that the learned potential OrbMol-v2 proposed. It was relaxed in ωB97X-D3(BJ), in PySCF.", "cross_section": "The binary-encounter-Bethe (BEB) model of Kim and Rudd (Phys. Rev. A 50, 3954), a formula with no fitted constant, on the binding and kinetic energies of Hartree–Fock orbitals from PySCF 2.15.1. Those are in def2-TZVP. The level with the largest share (53%) of the orbital that ωB97X-D3(BJ)'s ion lacks is moved to ωB97M-V's vertical ionisation energy, as is any that lies above that, and the others keep Hartree–Fock's energies, which are often too deep. The rates depend strongly on those levels, so they're rougher than the peak. It's the total over all the ions that a collision gives, but leaves out excitation followed by autoionisation. Orbitals of like energies are listed together. Atoms beyond Ne have that basis uncontracted, and SBKJC core potentials, after Huo and Kim (Chem. Phys. Lett. 319, 576). Ionisation from those cores is left out.", "on_G₀W₀'s_levels": "The same sum, on ωB97X-D3(BJ)'s orbitals in that basis, with their binding energies from PySCF's G₀W₀ (density-fitted, by analytic continuation), and with no level moved. Each estimates a band of the photoelectron spectrum, without spin–orbit coupling, though beyond about 20 eV a real band often breaks up into satellites. Levels that DFT puts deeper than 40 eV only keep DFT's energies, and are marked so. A level's make-up is Löwdin's, in the free atoms' orbitals. Each spin has levels of its own, which only roughly stand for the ion's multiplets.", "dipole_and_polarisability": "ωB97M-V without its VV10 term, in PySCF, with all electrons in x2c-TZVPPall and diffuse functions. The polarisability is the electronic part alone, from the dipole in small static fields."}, "checks_against_measurements": ["On 1 measured peak cross section of a transition metal's compound, BEB on Hartree–Fock's levels is off by 0.30 Å² (2.0%), but that is too few to judge. BEB on G₀W₀'s levels is off by 9.7%.", "The rates, and the cross sections away from the peak, aren't checked.", "On 23 measured first photoelectron bands of transition metals' compounds (mostly closed shells), G₀W₀ is off by a mean of 0.25 eV (2.6%) and at most 0.7 eV, which passes the limit of 5% that was set beforehand. Their deeper levels aren't checked.", "On 16 measured polarisabilities (of hydrides, halides, three metallocenes and OsO4), ωB97M-V is off by a mean of 0.31 Å³ (3.6%), which passes the limit of 6% that was set beforehand, as do its trends. It had no case like this one, so this counts as unchecked."], "doubts": ["Some of these results are doubtful; see the notes after them."], "vertical_ionisation_energy_eV": {"ωB97M-V": 10.22, "PBE0-D3(BJ)": 9.96, "r²SCAN-D4": 9.52, "B2GP-PLYP-D3(BJ)": 8.9, "CCSD(T)": 9.59}, "Hartree–Fock_orbitals_[binding_eV,kinetic_eV,electrons]": [[11.4, 19.5, 2], [11.8, 18.5, 4], [11.9, 22.2, 1], [12.1, 18.0, 1], [12.8, 24.7, 2], [12.8, 30.4, 1], [13.5, 21.8, 1], [15.8, 105.1, 1], [16.2, 60.2, 1], [16.6, 79.2, 1], [17.1, 116.0, 1, "moved to the ionisation energy"], [17.7, 63.5, 1], [17.9, 77.8, 1], [19.4, 66.4, 1], [27.9, 14.4, 4], [33.7, 85.2, 1], [37.6, 90.2, 1], [55.5, 75.1, 1], [57.0, 74.4, 1], [58.2, 71.9, 1], [61.7, 74.5, 3], [89.8, 41.0, 1], [93.8, 41.1, 1], [562.2, 794.5, 2]], "BEB_cross_section_Å²": {"12 eV": 0.158, "15 eV": 1.95, "20 eV": 4.85, "30 eV": 8.48, "50 eV": 11.2, "70 eV": 11.7, "100 eV": 11.3, "200 eV": 8.95, "500 eV": 5.29, "1000 eV": 3.23}, "its_peak": {"eV": 71, "Å²": 11.7}, "BEB_rate_coefficient_for_Maxwellian_electrons_m³_per_s": {"kT = 2 eV": {"value": 2.5e-16, "with_the_methods'_highest_and_lowest_ionisation_energies": [2.5e-16, 2.7e-16]}, "kT = 3 eV": {"value": 2.4e-15, "with_the_methods'_highest_and_lowest_ionisation_energies": [2.4e-15, 2.5e-15]}, "kT = 5 eV": {"value": 1.6e-14, "with_the_methods'_highest_and_lowest_ionisation_energies": [1.6e-14, 1.7e-14]}, "kT = 10 eV": {"value": 8.5e-14, "with_the_methods'_highest_and_lowest_ionisation_energies": [8.5e-14, 8.7e-14]}}, "on_G₀W₀'s_levels": {"G₀W₀_levels_[binding_eV,kinetic_eV,electrons,make-up]": [[10.7, 64.9, 1, "49% Br 4p, 34% V 3d"], [11.0, 21.7, 2, "94% Br 4p"], [11.5, 18.5, 2, "95% Br 4p"], [11.6, 22.7, 3, "88% Br 4p"], [11.6, 37.8, 1, "75% Br 4p"], [12.2, 27.4, 2, "84% Br 4p"], [13.0, 24.9, 1, "80% Br 4p"], [13.2, 63.9, 1, "49% Br 4p, 44% V 3d"], [14.2, 67.4, 4, "66% O 2p, 29% V 3d"], [14.3, 84.6, 2, "63% O 2p, 26% V 3d"], [24.3, 14.8, 4, "92% Br 4s"], [29.1, 88.5, 2, "83% O 2s"], [50.6, 74.4, 2, "100% V 3p", "DFT's"], [52.3, 73.6, 4, "97% V 3p", "DFT's"], [79.3, 40.8, 2, "97% V 3s", "DFT's"], [524.9, 793.8, 2, "100% O 1s", "DFT's"]], "BEB_cross_section_Å²": {"12 eV": 0.314, "15 eV": 2.27, "20 eV": 5.45, "30 eV": 9.35, "50 eV": 12.3, "70 eV": 12.8, "100 eV": 12.4, "200 eV": 9.85, "500 eV": 5.82, "1000 eV": 3.54}, "its_peak": {"eV": 71, "Å²": 12.8}, "BEB_rate_coefficient_for_Maxwellian_electrons_m³_per_s": {"kT = 2 eV": 3e-16, "kT = 3 eV": 2.8e-15, "kT = 5 eV": 1.9e-14, "kT = 10 eV": 9.5e-14}, "agreement": "Its first level, at 10.67 eV, is 4% above ωB97M-V's vertical ionisation energy without its spin–orbit shift. Its peak is 10% above that on Hartree–Fock's levels, and its rate at kT = 3 eV is 17% above theirs."}, "in_ωB97M-V": {"dipole_moment_D": 0.25, "mean_polarisability_Å³": 11.8}, "atoms_in_ωB97X-D3(BJ)_Å": "V 0.000 0.000 0.000; O -0.357 0.593 -1.376; Br -1.646 -0.014 1.617; Br 2.141 -0.807 0.293", "notes_on_the_results": {"doubts": ["ωB97M-V is 0.64 eV from CCSD(T) for the vertical ionisation energy, so the main value is unsure.", "CCSD(T) is unsure, since its triples move it by 1.04 eV for the vertical ionisation energy.", "The double hybrid lies 0.62 eV outside the other functionals' range for the vertical ionisation energy. Either side may be wrong, as where one determinant describes a species badly."]}, "run_times": ["ωB97X-D3(BJ) relaxations of a neutral species, with its vibrations, and its single points in four functionals and with spin–orbit coupling, and its ions at that structure, its Hartree–Fock orbitals and its dipole in small fields, in PySCF (4 atoms): 1,016 s on 4 vCPUs (AMD EPYC).", "ωB97X-D3(BJ) single points of a neutral and its cation, with the neutral's Hartree–Fock orbitals and G0W0 levels, in PySCF (4 atoms): 115 s on 4 vCPUs (Intel Xeon)."]}